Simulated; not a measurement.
{"title": "On bare amorphous Al₂O₃, one Al atom takes 2 CF₃COO", "sort": "removal by an acid", "process": "A model of a step in thermal atomic layer etching. Materials and reagents are varied systematically, so this pair needn't be a known or workable etch.", "surface": "bare amorphous Al₂O₃. The reacting atom is one of the top Al atoms, chosen for its low coordination. It starts with 3 O as neighbours.", "notation": "Each energy is that of its equation's right side less the left, so it's negative where energy is released. What isn't in square brackets is a gas.", "series": [{"series": "On oxides, a metal atom takes 2 CF₃COO", "what_changes": "the surface", "here": "bare amorphous Al₂O₃"}, {"series": "On bare amorphous Al₂O₃, one Al atom takes 2 of an anionic ligand", "what_changes": "the ligand", "here": "CF₃COO"}, {"series": "On bare amorphous Al₂O₃, one Al atom takes one CF₃COO after another", "what_changes": "their number", "here": 2}], "method": {"slab": "The slab was cut from a glass that the learned potential PET-MAD-S 1.6 quenched from the melt, and that r²SCAN+rVV10 relaxed to zero stress. Its lower part is held, and carries three split water molecules. That potential placed the water, and annealed the slab, and r²SCAN+rVV10 then chose among several forms. For this record DFT relaxed all but the 52 held atoms of the slab's 99 (Al₃₆H₆O₅₇), in a periodic cell of 10.36 by 10.70 Å at 90° (1.11 nm²) that is 30 Å high.", "dft": "Plane-wave PAW DFT in our DFT code, with a cutoff of 570 eV (around which the plane waves fade out), the Γ point alone, Gaussian smearing of 0.02 eV and a dipole correction. Each gas is one molecule in a box, at the same cutoff. Structures were converged on r²SCAN+rVV10's own forces, to 0.03 eV/Å unless a doubt says otherwise, by our optimiser, in which a learned potential only chooses the next point. Each energy is then a single point with a search for lower electronic states, magnetic ones included. The values in HSE06-D3(BJ), rev-vdW-DF2, RPBE and ωB97M-V are such single points on r²SCAN+rVV10's structures, and not those methods' own minima or saddles. RPBE has no dispersion term, so can put a state that dispersion binds, as it does a large adsorbed molecule, far too high.", "search": "Each changed surface was searched with the potential PET-MAD-S 1.6, learned from r²SCAN without spin, with D3(BJ) added, in 480 to 768 relaxations from random starts, short hot dynamics, ligands placed anew, hops of anions and hops of protons. Only forms in which every ligand is whole and bonded to the reacting atom, and no other metal atom has moved by over 1.6 Å, were counted. Those counts include a deeper search, from new starts and with more moves of anions, for the surface with 1 CF₃COO on its Al atom and 1 H on its O atoms and the surface with 2 CF₃COO on its Al atom and 2 H on its O atoms. Molecules' shapes and spins were searched with the learned potential OrbMol-v2. DFT relaxed the lowest one or few of each, and its own lowest is given. A lower form may exist."}, "known_errors": ["This sort missed our check against whether acetylacetone etches oxide powders continuously, a little or not at all, which tests only an order. Over 9 cases, the energy of an atom's whole removal from one flat face in r²SCAN+rVV10 put 7 of 20 like pairs (35%) in the measured order, where the mark was 75% and chance gives 50%. So these energies alone don't tell which oxides an acid etches. No other acid was tested. Split afterwards, 4 of 6 pairs of one valence were right, but only 3 of the other 14. The likely reason is that these energies lack the entropy of the gas that is used up, and so favour a metal that takes more ligands.", "A search with twice the effort and another seed led DFT to a form of one of the changed surfaces over 0.1 eV lower in 11 of 46 repeated cases (by up to 1.33 eV). Those repeats were made without any deeper search. On halides, slabs with 1.5 to 2.1 times the atoms changed 12 cases' energies by 0.076 eV on average (2.1% of their mean size), and by at most 0.22. VASP, on the same structures and where it found the same total moments, changed 26 cases' energies by 0.035 eV on average (1.3% of their mean size), and by at most 0.18. A finer k-mesh changed 24 cases' energies by 0.007 eV on average (0.2% of their mean size), and by at most 0.08.", "With two or more ligands on the atom, one search alone can miss a far lower form. ", "Molecules and crystals passed our check of the changes between like cases, against measured or tabulated enthalpies, which include the vibrations that these energies lack. r²SCAN+rVV10's mean errors, with their shares of the enthalpies' mean size, were 0.17 eV (5%) for 19 sublimations of halides, 0.10 eV (9%) for 13 gaseous dimers and adducts, 0.31 eV (33%) for 9 gas reactions that each exchange two to four F for Cl (half of it from InF₃ alone) and 0.33 eV (35%) for 4 reactions that form gaseous acetylacetonates. In the first two groups its values mostly lie above the enthalpies. On r²SCAN+rVV10's structures the four shares were 4, 8, 50 and 52% in HSE06-D3(BJ); 11, 10, 39 and 46% in rev-vdW-DF2; 43, 42, 41 and 53% in RPBE; 4, 5, 35 and 24% in ωB97M-V.", "Energies are electronic ones, extrapolated to no smearing, with no zero-point, thermal or entropy terms and no spin–orbit coupling. They hold for this slab and coverage, and the slab's size wasn't varied for this case.", "These are differences between minima. No barrier was calculated, nor any decomposition of the ligands, and each gas is the one written molecule, though some would condense or form larger ones."], "doubts": ["This is one patch of 1.1 nm² of one glass, whose sites differ from each other and from other patches'."], "values": [{"quantity": "energy to take up the last ligand from its acid", "definition": "[the surface with 1 CF₃COO on its Al atom and 1 H on its O atoms] + CF₃COOH → [the surface with 2 CF₃COO on its Al atom and 2 H on its O atoms]", "eV": {"r²SCAN+rVV10": -3.12, "HSE06-D3(BJ)": -2.88, "rev-vdW-DF2": -2.93, "RPBE": -2.12, "ωB97M-V": -3.12}, "agreement": "The 4 methods with dispersion agree on the sign, and span 0.24 eV, or 8% of r²SCAN+rVV10's value. RPBE, without dispersion, has the same sign as r²SCAN+rVV10."}], "notes": ["With 2 CF₃COO, 1 proton lies under the surface, and no way there was calculated. So that state's energy isn't that of binding on top.", "With 2 CF₃COO, 1 of the surface's own O has changed site. That state's energy includes this, on which the methods can differ much."], "states": {"about": "All of these are r²SCAN+rVV10's, unless a key names another method. An atom's number is its place in the cell, and a bonded neighbour is any atom within about 1.3 times the sum of the covalent radii. A slab's gap and edges are those of the whole thin slab at its k-points, surface states and underside included, so they aren't the material's own. The dipole is the whole cell's, and is positive where its positive end is on top. Numbers differ from state to state. Positions are those of the reacting atom, its ligands and their bonded neighbours, or of the atoms around a vacancy, with the vacuum along +z.", "each": [{"state": "the starting surface", "formula": "Al₃₆H₆O₅₇", "bonded_neighbours_Å": {"Al88": "O71 1.67, O82 1.67, O61 1.76"}, "bonds_that_tie_it_to_the_surface_Å": {"Al88": [1.67, 1.67, 1.76]}, "bader_charges_e": {"Al88": 2.54}, "gap_eV": {"r²SCAN+rVV10": 4.33, "HSE06-D3(BJ)": 5.39}, "band_edges_from_the_vacuum_eV": {"r²SCAN+rVV10": {"highest_filled": -7.2, "lowest_empty": -2.87}, "HSE06-D3(BJ)": {"highest_filled": -8.03, "lowest_empty": -2.64}}, "dipole_e_Å": -0.65, "positions_Å": "O61 0.70 5.59 14.79; O71 -1.60 6.80 16.09; O82 1.18 8.15 15.52; Al88 -0.02 6.99 15.59"}, {"state": "the surface with 1 CF₃COO on its Al atom and 1 H on its O atoms", "formula": "Al₃₆C₂H₇O₅₉F₃", "other_starts_relaxed_by_dft_lie_higher_by_eV": [0.3, 0.35, 0.39], "bonded_neighbours_Å": {"Al88": "O82 1.71, O61 1.75, O71 1.79, O100 1.81", "H107": "O71 0.96"}, "bonds_that_tie_it_to_the_surface_Å": {"Al88": [1.71, 1.75, 1.79]}, "ligands'_bonds_to_metal_atoms_Å": ["CF₃COO: O100–Al88 1.81, O106–Al73 1.99"], "rise_from_its_starting_place_Å": 0.13, "bader_charges_e": {"Al88": 2.58, "O100": -1.36, "O106": -1.3, "sum over the ligands": -0.9}, "gap_eV": {"r²SCAN+rVV10": 3.89, "HSE06-D3(BJ)": 5.19}, "dipole_e_Å": -0.17}, {"state": "the surface with 2 CF₃COO on its Al atom and 2 H on its O atoms", "formula": "Al₃₆C₄H₈O₆₁F₆", "other_starts_relaxed_by_dft_lie_higher_by_eV": [1.36, 1.41, 1.43, 1.55], "bonded_neighbours_Å": {"Al88": "O82 1.76, O61 1.82, O115 1.83, O90 1.88, O106 1.90", "H107": "O61 0.96", "H108": "O69 0.96"}, "bonds_that_tie_it_to_the_surface_Å": {"Al88": [1.76, 1.82, 1.88]}, "ligands'_bonds_to_metal_atoms_Å": ["CF₃COO: O100–Al73 1.82, O106–Al88 1.90", "CF₃COO: O109–Al75 1.87, O115–Al88 1.83"], "rise_from_its_starting_place_Å": 0.73, "bader_charges_e": {"Al88": 2.6, "O100": -1.38, "O106": -1.33, "O109": -1.33, "O115": -1.35, "sum over the ligands": -1.8}, "gap_eV": {"r²SCAN+rVV10": 3.55, "HSE06-D3(BJ)": 4.87}, "band_edges_from_the_vacuum_eV": {"r²SCAN+rVV10": {"highest_filled": -6.62, "lowest_empty": -3.07}, "HSE06-D3(BJ)": {"highest_filled": -7.46, "lowest_empty": -2.59}}, "dipole_e_Å": -0.17, "positions_Å": "O61 -1.87 6.36 16.41; O69 4.42 3.24 12.44; Al73 2.95 8.31 14.65; Al75 -1.20 2.32 15.46; O82 0.65 5.37 14.84; Al88 -0.32 5.40 16.32; O90 -1.52 4.20 15.54; O100 1.39 8.12 15.58; C101 0.90 7.95 16.71; C102 0.65 9.21 17.59; F103 -0.69 9.42 17.58; F104 1.03 9.00 18.85; F105 1.26 10.28 17.12; O106 0.51 6.88 17.20; H107 -1.98 7.27 16.69; H108 4.65 2.60 11.76; O109 -0.49 2.23 17.19; C110 0.06 3.08 17.90; C111 0.66 2.59 19.24; F112 0.22 3.35 20.25; F113 0.34 1.33 19.49; F114 2.00 2.70 19.18; O115 0.22 4.31 17.69"}, {"state": "CF₃COOH", "formula": "C₂HO₂F₃", "bonded_neighbours_Å": {"H1": "O2 0.97"}, "bader_charges_e": {"H1": 0.61, "O8": -1.18}}]}, "run_times": ["r²SCAN+rVV10 relaxation in our DFT code, with the learned potential PET-MAD choosing the steps, 10 runs (99 to 115 atoms): 43 to 398 s each on 16 vCPUs (AMD EPYC, Intel Xeon).", "r²SCAN+rVV10 single point in our DFT code, with a search for lower electronic states, 10 runs (99 to 115 atoms): 50 to 264 s each on 16 vCPUs (AMD EPYC, Intel Xeon).", "search for low forms with the learned potential PET-MAD and D3(BJ), 6 runs (101 to 115 atoms): 2,347 to 6,470 s each on 16 vCPUs (AMD EPYC).", "search for low forms with the learned potential PET-MAD and D3(BJ), 2 runs (99 atoms): 2,168 to 2,262 s each on 32 vCPUs (AMD EPYC).", "rev-vdW-DF2 single point in our DFT code, with a search for lower electronic states, 3 runs (99 to 115 atoms): 34 to 49 s each on 16 vCPUs (AMD EPYC, Intel Xeon).", "RPBE single point in our DFT code, with a search for lower electronic states, 3 runs (99 to 115 atoms): 17 to 36 s each on 16 vCPUs (AMD EPYC, Intel Xeon).", "HSE06-D3(BJ) single point in our DFT code, with a search for lower electronic states (99 atoms): 18 s on one H200.", "ωB97M-V single point in our DFT code, with a search for lower electronic states (99 atoms): 24 s on one H200.", "HSE06-D3(BJ) single point in our DFT code, with a search for lower electronic states, 2 runs (107 to 115 atoms): 199 to 508 s each on 16 vCPUs (Intel Xeon).", "ωB97M-V single point in our DFT code, with a search for lower electronic states, 2 runs (107 to 115 atoms): 498 to 563 s each on 16 vCPUs (AMD EPYC).", "search for a molecule's low forms with the learned potential OrbMol-v2 (8 atoms): 22 s on 8 vCPUs (AMD EPYC).", "r²SCAN+rVV10 relaxation of a molecule in our DFT code, with the learned potential OrbMol-v2 choosing the steps (8 atoms): 20 s on 16 vCPUs (AMD EPYC).", "r²SCAN+rVV10 single point of a molecule in our DFT code, with a search for lower electronic states (8 atoms): 38 s on 8 vCPUs (AMD EPYC).", "rev-vdW-DF2 single point of a molecule in our DFT code, with a search for lower electronic states (8 atoms): 27 s on 8 vCPUs (AMD EPYC).", "RPBE single point of a molecule in our DFT code, with a search for lower electronic states (8 atoms): 14 s on 8 vCPUs (AMD EPYC).", "HSE06-D3(BJ) single point of a molecule in our DFT code, with a search for lower electronic states (8 atoms): 15 s on one H200.", "ωB97M-V single point of a molecule in our DFT code, with a search for lower electronic states (8 atoms): 19 s on one H200."]}